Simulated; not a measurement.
{"material": "LaCu₂ on SiGe(110)", "family": "metallic compounds on silicon and germanium", "design": {"semiconductor": "SiGe", "face": "(110)", "contact": "LaCu2"}, "name": "LaCu₂ on SiGe(110)", "semiconductor": "SiGe", "semiconductor_face": "(110)", "contact": "LaCu2", "contact_structure": "relaxed from COD 1524225", "contact_space_group": "P6/mmm", "spin": "none, so any magnetic order is left out", "terminating_element": null, "segregated_element": null, "method": "Periodic cells of alternating semiconductor and contact, each with two interfaces and its own orientation of the contact, which takes the strain. The learned potential PET-MAD chose each cell's endings and arrangement. Our DFT code then relaxed all but the semiconductor's middle in r²SCAN (PAW, 480 eV). A barrier joins r²SCAN's Fermi level to the bulk's HSE06 band edges through the electrostatic potential in that middle, with spin–orbit coupling in the valence edge. It and the interface energy are means of the cell's two interfaces. The interface energy is against the bulk semiconductor and the strained contact, whose strain energy is the learned potential's, at the chemical potentials given, which are in the middle of any range that is left free, and against the pure element for any added atoms. That with no reservoir has each cell at the potentials that favour it least, of those that the two crystals allow. A relaxation has settled once its forces are under 0.12 eV/Å and the next step promises under 0.03 eV, or once they are under 0.35 eV/Å and two steps have gained under 0.03 eV.", "check_against_measurements": {"summary": "This method failed its comparison with measurements on such contacts. Against published barriers of 12 compound contacts on Si and Ge, half of them sputtered nitrides and most with one reading, it was 0.30 eV off (root mean square). The difference between two contacts was 0.36 eV off, which is worse than the 0.26 eV of predicting none, and had the right sign in only 7 of 18 pairs that differ by 0.2 eV or more. Three of the nitrides, including the worst miss, had an amorphous layer at the interface, which the calculation lacks, but it fails without them too. SiGe and interface energies are unchecked. So these values are this method's, and aren't known to be a real contact's.", "properties": {}}, "notes": ["every interface is clean and at 0 K; the search lets the outer 3 to 4 Å of each crystal mix, which for a reactive metal can take up most or all of the contact, as that may be only 11 Å thick", "the search is short and can miss the lowest arrangement, and the barriers have no image lowering or band bending", "the k-mesh is shifted to leave out the zone's centre, so states at a band's very edge aren't sampled; a negative barrier means that the Fermi level lies in the band, and its size is rough", "VASP supplied the band edges' small steps from the k-mesh to the true extrema, and the spin–orbit shift", "SiGe is an ordered crystal, which stands for the alloy with equal parts"], "caution": "Some of these results are doubtful; see the notes after them.", "electron_barrier_eV": 0.66, "hole_barrier_eV": 0.37, "hse06_band_gap_eV": 1.03, "interface_energy_J_per_m2": -0.83, "interface_energy_with_no_reservoir_J_per_m2": -0.62, "values_are": "means over the cells", "cells_without_a_result": 0, "barrier_standard_error_eV": 0.11, "barrier_standard_error_is": "from the difference between a cell's two interfaces", "chemical_potentials_against_the_elements_eV": {"Si": 0.01, "Ge": 0.01, "La": -0.3, "Cu": -0.15}, "cells": [{"contact_face": "(10-10)", "contact_strains_percent": [5.3, -6.8], "area_angstrom2": 65.2, "formula": "Cu21Ge41La16Si41", "electron_barrier_eV": 0.77, "hole_barrier_eV": 0.26, "interface_energy_J_per_m2": -0.99, "rough_electron_barriers_at_the_semiconductors_upper_and_lower_faces_from_the_field_in_its_middle_eV": [0.93, 0.61], "depth_of_the_deepest_atom_whose_bonding_differs_from_the_bulks_angstrom": 3.9, "k_mesh": [6, 2, 1], "largest_force_eV_per_angstrom": 0.082, "relaxation_settled": true, "thickest_mixed_layer_angstrom": 4.7, "contact_atoms": 37, "contact_atoms_over_3.6_angstrom_from_the_semiconductors": 8, "structure_from_the_learned_potential": {"lattice_angstrom": [[0.0, 5.545, 0.0], [-11.762, 0.0, 0.0], [2.232, 0.014, 38.706]], "species": ["Si", "Cu", "Cu", "Cu", "Cu", "Cu", "Si", "Cu", "Ge", "Cu", "La", "La", "Si", "Si", "Ge", "La", "La", "Si", "Ge", "Ge", "Si", "Ge", "Si", "Ge", "Si", "Si", "Ge", "Ge", "Si", "Si", "Si", "Ge", "Ge", "Ge", "Si", "Si", "Si", "Ge", "Ge", "Ge", "Si", "Si", "Si", "Ge", "Ge", "Ge", "Si", "Si", "Si", "Ge", "Ge", "Ge", "Si", "Si", "Si", "Ge", "Ge", "Ge", "Si", "Si", "Si", "Ge", "Ge", "Ge", "Si", "Si", "Si", "Ge", "Ge", "Ge", "Si", "Ge", "Si", "Ge", "Ge", "Si", "Ge", "Si", "Ge", "Si", "Ge", "Si", "Si", "Ge", "Si", "Ge", "Ge", "La", "Ge", "Ge", "La", "Si", "La", "La", "Cu", "Cu", "Si", "Ge", "Si", "Cu", "Cu", "Cu", "Cu", "La", "La", "La", "La", "Cu", "Cu", "Cu", "Cu", "Cu", "Cu", "Cu", "Cu", "La", "La", "La", "La"], "cartesian_positions_angstrom": [[-10.03, 3.244, -15.467], [-4.142, 3.594, -15.035], [-0.901, 0.795, -15.159], [-7.15, 0.76, -14.882], [-11.147, 4.679, -14.01], [-2.534, 2.336, -13.838], [-8.676, 4.645, -14.051], [-5.098, 1.731, -13.73], [-5.456, 4.883, -13.422], [-7.106, 3.085, -13.351], [-10.115, 1.641, -12.861], [-2.257, 5.366, -12.692], [-6.912, 1.182, -12.116], [-1.341, 2.601, -11.832], [-11.298, 4.192, -11.635], [-4.387, 2.912, -11.076], [-8.172, 4.211, -10.754], [-3.864, 5.603, -9.895], [-6.215, 0.872, -9.701], [-9.567, 1.403, -9.763], [-11.562, 0.058, -9.741], [-1.82, 1.396, -9.731], [-5.985, 2.742, -7.999], [-3.935, 4.149, -7.929], [-9.738, 2.758, -7.813], [-1.932, 2.817, -7.824], [-11.7, 4.149, -7.82], [-7.853, 4.276, -7.803], [0.006, -0.0, -5.878], [-7.816, 0.03, -5.844], [-3.946, -0.024, -5.925], [-1.97, 1.376, -5.89], [-9.793, 1.377, -5.856], [-5.868, 1.427, -5.935], [-9.802, 2.772, -3.921], [-5.881, 2.772, -3.921], [-1.96, 2.772, -3.921], [0.0, 4.158, -3.921], [-7.841, 4.158, -3.921], [-3.921, 4.158, -3.921], [-7.841, 0.0, -1.96], [-3.921, 0.0, -1.96], [0.0, 0.0, -1.96], [-9.802, 1.386, -1.96], [-5.881, 1.386, -1.96], [-1.96, 1.386, -1.96], [-5.881, 2.772, 0.0], [-1.96, 2.772, 0.0], [-9.802, 2.772, 0.0], [-7.841, 4.158, 0.0], [-3.921, 4.158, 0.0], [0.0, 4.158, 0.0], [-3.921, 0.0, 1.96], [0.0, 0.0, 1.96], [-7.841, 0.0, 1.96], [-5.881, 1.386, 1.96], [-1.96, 1.386, 1.96], [-9.802, 1.386, 1.96], [-1.96, 2.772, 3.921], [-9.802, 2.772, 3.921], [-5.881, 2.772, 3.921], [-3.921, 4.158, 3.921], [0.0, 4.158, 3.921], [-7.841, 4.158, 3.921], [0.012, -0.007, 5.892], [-7.851, -0.013, 5.912], [-3.936, -0.004, 5.886], [-1.96, 1.371, 5.862], [-9.795, 1.393, 5.896], [-5.897, 1.386, 5.882], [-1.958, 2.774, 7.795], [-11.754, 4.142, 7.85], [-5.916, 2.774, 7.842], [-3.928, 4.141, 7.842], [-7.86, 4.173, 7.916], [-9.792, 2.746, 7.893], [-5.908, 1.346, 9.768], [-0.066, 5.563, 9.794], [-1.94, 1.53, 9.794], [-3.869, 0.076, 9.742], [-9.813, 1.329, 9.853], [-7.854, 5.431, 10.001], [-5.806, 2.724, 11.736], [-0.086, 4.339, 11.848], [-9.924, 2.703, 11.847], [-3.964, 4.498, 11.842], [-7.847, 4.086, 12.153], [-2.19, 1.994, 12.76], [-5.038, 0.91, 13.259], [-10.921, 0.87, 13.318], [-7.936, 0.896, 14.377], [-2.293, 4.896, 14.98], [-5.076, 3.757, 14.607], [-10.954, 3.691, 14.727], [-0.832, 1.004, 15.191], [-3.935, 1.073, 15.55], [-2.205, 2.803, 15.937], [-7.769, 3.589, 15.951], [-10.499, 0.912, 16.097], [-3.328, 4.746, 17.161], [-6.085, 2.031, 17.032], [-9.213, 4.961, 17.166], [-0.344, 2.179, 17.285], [-3.358, 1.997, 18.624], [-0.472, 4.907, 18.391], [-9.14, 2.181, 18.457], [-6.223, 4.844, 18.384], [-0.395, 2.176, 19.718], [-9.253, 4.881, 19.628], [-6.172, 2.069, 19.598], [-3.351, 4.821, 19.672], [-1.85, 3.567, 21.139], [-10.693, 0.748, 21.03], [-7.697, 3.438, 20.899], [-4.729, 0.722, 21.171], [-4.721, 3.517, 22.311], [-1.807, 0.8, 22.359], [-10.748, 3.55, 22.277], [-7.657, 0.559, 22.047]]}, "structure_relaxed_in_r2scan": {"lattice_angstrom": [[0.0, 5.545, 0.0], [-11.762, 0.0, 0.0], [2.259, -0.013, 38.768]], "species": ["Si", "Cu", "Cu", "Cu", "Cu", "Cu", "Si", "Cu", "Ge", "Cu", "La", "La", "Si", "Si", "Ge", "La", "La", "Si", "Ge", "Ge", "Si", "Ge", "Si", "Ge", "Si", "Si", "Ge", "Ge", "Si", "Si", "Si", "Ge", "Ge", "Ge", "Si", "Si", "Si", "Ge", "Ge", "Ge", "Si", "Si", "Si", "Ge", "Ge", "Ge", "Si", "Si", "Si", "Ge", "Ge", "Ge", "Si", "Si", "Si", "Ge", "Ge", "Ge", "Si", "Si", "Si", "Ge", "Ge", "Ge", "Si", "Si", "Si", "Ge", "Ge", "Ge", "Si", "Ge", "Si", "Ge", "Ge", "Si", "Ge", "Si", "Ge", "Si", "Ge", "Si", "Si", "Ge", "Si", "Ge", "Ge", "La", "Ge", "Ge", "La", "Si", "La", "La", "Cu", "Cu", "Si", "Ge", "Si", "Cu", "Cu", "Cu", "Cu", "La", "La", "La", "La", "Cu", "Cu", "Cu", "Cu", "Cu", "Cu", "Cu", "Cu", "La", "La", "La", "La"], "cartesian_positions_angstrom": [[-10.028, 3.225, -15.428], [-4.233, 3.628, -14.993], [-0.848, 0.87, -15.106], [-7.123, 0.753, -14.937], [-11.161, 4.654, -13.979], [-2.588, 2.321, -13.881], [-8.654, 4.646, -14.057], [-5.096, 1.662, -13.776], [-5.538, 4.904, -13.261], [-7.067, 3.076, -13.363], [-10.076, 1.632, -12.855], [-2.302, 5.35, -12.664], [-6.899, 1.18, -12.155], [-1.271, 2.55, -11.93], [-11.294, 4.137, -11.598], [-4.352, 2.899, -11.179], [-8.191, 4.264, -10.763], [-3.892, 5.591, -9.876], [-6.199, 0.913, -9.687], [-9.625, 1.42, -9.755], [-11.604, 0.035, -9.723], [-1.832, 1.393, -9.799], [-5.969, 2.736, -7.97], [-3.931, 4.153, -7.917], [-9.741, 2.774, -7.802], [-1.93, 2.799, -7.854], [-11.708, 4.145, -7.796], [-7.846, 4.287, -7.821], [0.001, 0.005, -5.867], [-7.821, 0.02, -5.849], [-3.937, -0.021, -5.91], [-1.971, 1.38, -5.901], [-9.792, 1.378, -5.855], [-5.871, 1.412, -5.919], [-9.802, 2.772, -3.921], [-5.881, 2.772, -3.921], [-1.96, 2.772, -3.921], [0.0, 4.158, -3.921], [-7.841, 4.158, -3.921], [-3.921, 4.158, -3.921], [-7.841, 0.0, -1.96], [-3.921, 0.0, -1.96], [0.0, 0.0, -1.96], [-9.802, 1.386, -1.96], [-5.881, 1.386, -1.96], [-1.96, 1.386, -1.96], [-5.881, 2.772, 0.0], [-1.96, 2.772, 0.0], [-9.802, 2.772, 0.0], [-7.841, 4.158, 0.0], [-3.921, 4.158, 0.0], [0.0, 4.158, 0.0], [-3.921, 0.0, 1.96], [0.0, 0.0, 1.96], [-7.841, 0.0, 1.96], [-5.881, 1.386, 1.96], [-1.96, 1.386, 1.96], [-9.802, 1.386, 1.96], [-1.96, 2.772, 3.921], [-9.802, 2.772, 3.921], [-5.881, 2.772, 3.921], [-3.921, 4.158, 3.921], [0.0, 4.158, 3.921], [-7.841, 4.158, 3.921], [0.019, -0.004, 5.879], [-7.843, -0.006, 5.899], [-3.928, -0.002, 5.88], [-1.955, 1.364, 5.85], [-9.79, 1.386, 5.883], [-5.888, 1.385, 5.876], [-1.947, 2.775, 7.764], [-11.738, 4.13, 7.822], [-5.907, 2.777, 7.83], [-3.917, 4.138, 7.828], [-7.85, 4.172, 7.892], [-9.775, 2.743, 7.866], [-5.887, 1.344, 9.752], [-0.046, 5.541, 9.759], [-1.908, 1.534, 9.753], [-3.858, 0.063, 9.73], [-9.799, 1.319, 9.825], [-7.833, 5.423, 9.971], [-5.788, 2.734, 11.713], [-0.124, 4.291, 11.818], [-9.943, 2.711, 11.813], [-3.941, 4.465, 11.827], [-7.826, 4.117, 12.165], [-2.221, 1.786, 12.68], [-5.12, 0.903, 13.219], [-10.882, 0.848, 13.22], [-7.97, 0.955, 14.332], [-2.289, 4.992, 15.295], [-5.045, 3.811, 14.62], [-10.97, 3.737, 14.713], [-0.736, 1.01, 15.096], [-4.069, 1.096, 15.562], [-2.258, 2.711, 15.792], [-7.756, 3.676, 15.945], [-10.457, 1.031, 16.088], [-3.465, 4.814, 17.287], [-6.108, 2.079, 17.045], [-9.236, 5.006, 17.182], [-0.456, 2.164, 17.272], [-3.366, 2.032, 18.626], [-0.478, 4.914, 18.346], [-9.171, 2.208, 18.492], [-6.294, 4.853, 18.44], [-0.412, 2.211, 19.747], [-9.268, 4.894, 19.684], [-6.179, 2.065, 19.634], [-3.347, 4.828, 19.743], [-1.835, 3.59, 21.211], [-10.652, 0.827, 21.087], [-7.742, 3.382, 20.967], [-4.707, 0.722, 21.179], [-4.731, 3.518, 22.368], [-1.778, 0.829, 22.411], [-10.72, 3.615, 22.356], [-7.597, 0.523, 22.131]]}}, {"contact_face": "(0001)", "contact_strains_percent": [5.3, 3.1], "area_angstrom2": 87.0, "formula": "Cu40Ge53La28Si52", "electron_barrier_eV": 0.56, "hole_barrier_eV": 0.48, "interface_energy_J_per_m2": -0.79, "rough_electron_barriers_at_the_semiconductors_upper_and_lower_faces_from_the_field_in_its_middle_eV": [0.81, 0.3], "k_mesh": [4, 2, 1], "largest_force_eV_per_angstrom": 0.054, "relaxation_settled": true, "thickest_mixed_layer_angstrom": 3.8, "contact_atoms": 68, "contact_atoms_over_3.6_angstrom_from_the_semiconductors": 29, "structure_from_the_learned_potential": {"lattice_angstrom": [[-7.841, 0.0, 0.0], [-3.921, -11.089, 0.0], [-4.809, -4.121, 42.175]], "species": ["Cu", "Cu", "Cu", "Cu", "Cu", "Cu", "Cu", "Cu", "Cu", "Cu", "Ge", "Si", "Si", "La", "La", "La", "La", "La", "Ge", "Ge", "La", "La", "Ge", "Si", "Si", "Si", "Ge", "Ge", "Si", "Si", "Si", "Si", "Si", "Ge", "Ge", "Ge", "Ge", "Si", "Si", "Si", "Si", "Ge", "Ge", "Ge", "Ge", "Si", "Si", "Si", "Si", "Ge", "Ge", "Ge", "Ge", "Si", "Si", "Si", "Si", "Ge", "Ge", "Ge", "Ge", "Si", "Si", "Si", "Si", "Ge", "Ge", "Ge", "Ge", "Si", "Si", "Si", "Si", "Ge", "Ge", "Ge", "Ge", "Si", "Si", "Si", "Si", "Ge", "Ge", "Ge", "Ge", "Si", "Si", "Si", "Si", "Ge", "Ge", "Ge", "Ge", "Si", "Ge", "Ge", "Ge", "Si", "Ge", "Si", "Si", "Ge", "Si", "Ge", "Si", "Si", "Ge", "Si", "Ge", "Si", "Ge", "Ge", "Si", "Si", "Ge", "La", "Ge", "Si", "La", "La", "La", "La", "La", "Si", "Ge", "Si", "Ge", "Cu", "Cu", "Ge", "Cu", "Cu", "Cu", "Cu", "Cu", "Cu", "Cu", "Cu", "La", "La", "La", "La", "La", "Cu", "Cu", "Cu", "Cu", "Cu", "Cu", "Cu", "Cu", "Cu", "Cu", "La", "La", "La", "La", "La", "Cu", "Cu", "Cu", "Cu", "Cu", "Cu", "Cu", "Cu", "Cu", "Cu", "La", "La", "La", "La", "La"], "cartesian_positions_angstrom": [[-5.374, -9.63, -15.377], [-8.116, -9.554, -15.282], [-9.495, -7.226, -15.262], [-5.284, -4.747, -15.172], [-7.963, -4.642, -14.982], [-4.1, -7.05, -14.983], [-0.266, -0.665, -14.74], [-5.39, -0.728, -14.697], [-3.956, -2.757, -14.652], [-1.588, -2.737, -13.977], [-7.005, -2.518, -13.644], [-5.696, -8.129, -13.572], [-8.066, -7.899, -13.502], [-10.741, -9.568, -13.247], [-6.746, -10.95, -13.058], [-2.244, -5.586, -12.68], [-6.375, -5.375, -12.589], [-4.305, -2.69, -11.852], [-4.419, -7.559, -11.426], [-5.455, -0.043, -11.035], [-8.171, -1.862, -10.831], [-7.916, -8.437, -10.495], [-5.191, -9.685, -10.137], [-3.266, -0.459, -9.998], [-8.129, -5.46, -9.952], [-4.201, -5.552, -9.947], [-2.238, -4.059, -9.829], [-6.139, -4.068, -9.759], [-10.839, -10.342, -9.29], [-5.895, -8.4, -7.989], [-10.012, -8.464, -7.948], [-1.874, -2.753, -7.833], [-5.828, -2.753, -7.804], [-7.949, -6.951, -7.91], [-4.023, -6.897, -7.903], [-3.823, -1.388, -7.846], [-7.68, -1.245, -7.797], [-7.824, -5.586, -5.906], [-3.899, -5.554, -5.912], [-3.94, 0.009, -5.898], [-0.022, 0.044, -5.823], [-9.819, -9.679, -5.871], [-5.916, -9.68, -5.919], [-5.858, -4.175, -5.872], [-1.909, -4.17, -5.885], [-5.881, -2.772, -3.921], [-1.96, -2.772, -3.921], [-5.881, -8.317, -3.921], [-9.802, -8.317, -3.921], [-7.841, -6.931, -3.921], [-3.921, -6.931, -3.921], [-3.921, -1.386, -3.921], [-7.841, -1.386, -3.921], [-3.921, 0.0, -1.96], [0.0, 0.0, -1.96], [-3.921, -5.545, -1.96], [-7.841, -5.545, -1.96], [-5.881, -4.158, -1.96], [-1.96, -4.158, -1.96], [-5.881, -9.703, -1.96], [-9.802, -9.703, -1.96], [-5.881, -8.317, 0.0], [-9.802, -8.317, 0.0], [-1.96, -2.772, 0.0], [-5.881, -2.772, 0.0], [-3.921, -1.386, 0.0], [-7.841, -1.386, 0.0], [-3.921, -6.931, 0.0], [-7.841, -6.931, 0.0], [-3.921, -5.545, 1.96], [-7.841, -5.545, 1.96], [0.0, 0.0, 1.96], [-3.921, 0.0, 1.96], [-5.881, -9.703, 1.96], [-9.802, -9.703, 1.96], [-1.96, -4.158, 1.96], [-5.881, -4.158, 1.96], [-1.96, -2.772, 3.921], [-5.881, -2.772, 3.921], [-9.802, -8.317, 3.921], [-5.881, -8.317, 3.921], [-3.921, -6.931, 3.921], [-7.841, -6.931, 3.921], [-7.841, -1.386, 3.921], [-3.921, -1.386, 3.921], [0.007, -0.034, 5.905], [-3.928, -0.026, 5.909], [-7.857, -5.523, 5.867], [-3.92, -5.529, 5.888], [-1.97, -4.142, 5.889], [-5.886, -4.149, 5.911], [-9.805, -9.707, 5.898], [-5.873, -9.736, 5.839], [-5.868, -8.241, 7.69], [-7.851, -1.444, 7.873], [-7.838, -6.925, 7.799], [-3.942, -1.416, 7.896], [-9.813, -8.289, 7.852], [-3.917, -6.867, 7.881], [-1.984, -2.813, 7.898], [-5.889, -2.832, 7.942], [-5.947, -9.651, 9.548], [-0.072, 0.052, 9.752], [-9.788, -9.729, 9.776], [-7.791, -5.619, 9.806], [-3.874, -0.043, 9.889], [-1.907, -4.244, 9.842], [-3.986, -5.536, 9.942], [-5.932, -4.026, 10.054], [-6.072, -8.476, 11.616], [-7.962, -7.03, 11.777], [-4.046, -7.122, 11.79], [-0.691, -0.743, 11.859], [-9.855, -8.576, 11.908], [-1.173, -3.145, 11.953], [-5.538, -0.862, 12.35], [-6.605, -10.732, 12.607], [-3.561, -3.088, 12.825], [-6.002, -4.924, 13.051], [-2.097, -5.558, 13.64], [-4.2, -9.122, 14.113], [-8.01, -9.054, 14.599], [-1.261, -1.69, 14.68], [-3.898, -3.33, 15.153], [-6.392, -0.115, 15.388], [-4.117, -0.986, 15.589], [-7.711, -4.446, 15.655], [-3.546, -6.824, 15.883], [-6.105, -2.55, 15.898], [-6.195, -6.986, 16.163], [-5.112, -4.882, 16.29], [-8.9, -6.704, 16.491], [-2.337, -4.585, 16.489], [-10.232, -8.878, 16.752], [-2.416, -0.021, 17.019], [-4.955, -9.012, 16.993], [-4.86, 0.224, 17.438], [-0.912, -2.693, 17.381], [-7.376, -4.882, 18.659], [-3.748, -2.623, 18.348], [-7.542, -0.188, 18.39], [-7.476, -8.613, 18.617], [-3.568, -6.705, 18.663], [-6.234, -2.372, 20.19], [-2.376, -0.174, 19.771], [-10.135, -9.091, 20.128], [-6.234, -6.833, 20.777], [-2.331, -4.599, 20.564], [-1.037, -2.428, 19.919], [-4.937, -0.175, 19.928], [-4.912, -9.097, 20.123], [-8.818, -6.832, 20.708], [-4.887, -4.588, 20.656], [-7.593, -4.29, 22.046], [-3.609, -2.132, 21.981], [-7.574, -0.205, 22.084], [-7.552, -9.378, 22.078], [-3.6, -7.136, 22.051], [-6.302, -2.404, 24.088], [-2.356, -0.194, 24.209], [-10.141, -9.075, 24.053], [-6.264, -6.874, 23.413], [-2.36, -4.643, 23.362], [-1.026, -2.422, 24.137], [-4.947, -0.193, 24.205], [-4.945, -9.067, 23.977], [-8.822, -6.88, 23.415], [-4.95, -4.645, 23.353], [-7.625, -4.951, 25.458], [-3.691, -2.725, 25.359], [-7.615, -0.128, 25.756], [-7.51, -8.817, 25.612], [-3.603, -6.68, 25.435]]}, "structure_relaxed_in_r2scan": {"lattice_angstrom": [[-7.841, 0.0, 0.0], [-3.921, -11.089, 0.0], [-4.815, -4.15, 42.349]], "species": ["Cu", "Cu", "Cu", "Cu", "Cu", "Cu", "Cu", "Cu", "Cu", "Cu", "Ge", "Si", "Si", "La", "La", "La", "La", "La", "Ge", "Ge", "La", "La", "Ge", "Si", "Si", "Si", "Ge", "Ge", "Si", "Si", "Si", "Si", "Si", "Ge", "Ge", "Ge", "Ge", "Si", "Si", "Si", "Si", "Ge", "Ge", "Ge", "Ge", "Si", "Si", "Si", "Si", "Ge", "Ge", "Ge", "Ge", "Si", "Si", "Si", "Si", "Ge", "Ge", "Ge", "Ge", "Si", "Si", "Si", "Si", "Ge", "Ge", "Ge", "Ge", "Si", "Si", "Si", "Si", "Ge", "Ge", "Ge", "Ge", "Si", "Si", "Si", "Si", "Ge", "Ge", "Ge", "Ge", "Si", "Si", "Si", "Si", "Ge", "Ge", "Ge", "Ge", "Si", "Ge", "Ge", "Ge", "Si", "Ge", "Si", "Si", "Ge", "Si", "Ge", "Si", "Si", "Ge", "Si", "Ge", "Si", "Ge", "Ge", "Si", "Si", "Ge", "La", "Ge", "Si", "La", "La", "La", "La", "La", "Si", "Ge", "Si", "Ge", "Cu", "Cu", "Ge", "Cu", "Cu", "Cu", "Cu", "Cu", "Cu", "Cu", "Cu", "La", "La", "La", "La", "La", "Cu", "Cu", "Cu", "Cu", "Cu", "Cu", "Cu", "Cu", "Cu", "Cu", "La", "La", "La", "La", "La", "Cu", "Cu", "Cu", "Cu", "Cu", "Cu", "Cu", "Cu", "Cu", "Cu", "La", "La", "La", "La", "La"], "cartesian_positions_angstrom": [[-5.372, -9.599, -15.377], [-8.097, -9.518, -15.322], [-9.551, -7.267, -15.352], [-5.282, -4.679, -15.118], [-7.914, -4.518, -14.975], [-4.146, -7.018, -14.931], [-0.257, -0.634, -14.785], [-5.384, -0.696, -14.782], [-3.929, -2.715, -14.728], [-1.575, -2.722, -13.994], [-6.999, -2.446, -13.676], [-5.813, -8.137, -13.601], [-8.154, -7.834, -13.558], [-10.781, -9.543, -13.277], [-6.776, -10.997, -13.154], [-2.211, -5.532, -12.684], [-6.408, -5.363, -12.588], [-4.32, -2.651, -11.905], [-4.492, -7.558, -11.462], [-5.451, 0.027, -11.05], [-8.182, -1.862, -10.881], [-7.816, -8.402, -10.628], [-5.166, -9.677, -10.072], [-3.302, -0.453, -10.0], [-8.114, -5.471, -9.904], [-4.193, -5.584, -9.943], [-2.229, -4.068, -9.832], [-6.124, -4.078, -9.771], [-10.806, -10.351, -9.254], [-5.867, -8.39, -7.956], [-9.992, -8.449, -7.916], [-1.907, -2.75, -7.832], [-5.83, -2.764, -7.807], [-7.935, -6.982, -7.921], [-4.002, -6.886, -7.891], [-3.842, -1.378, -7.845], [-7.684, -1.25, -7.812], [-7.828, -5.597, -5.908], [-3.901, -5.542, -5.899], [-3.935, 0.012, -5.89], [-0.014, 0.03, -5.824], [-9.819, -9.686, -5.859], [-5.905, -9.684, -5.912], [-5.867, -4.176, -5.879], [-1.909, -4.165, -5.893], [-5.881, -2.772, -3.921], [-1.96, -2.772, -3.921], [-5.881, -8.317, -3.921], [-9.802, -8.317, -3.921], [-7.841, -6.931, -3.921], [-3.921, -6.931, -3.921], [-3.921, -1.386, -3.921], [-7.841, -1.386, -3.921], [-3.921, 0.0, -1.96], [0.0, 0.0, -1.96], [-3.921, -5.545, -1.96], [-7.841, -5.545, -1.96], [-5.881, -4.158, -1.96], [-1.96, -4.158, -1.96], [-5.881, -9.703, -1.96], [-9.802, -9.703, -1.96], [-5.881, -8.317, 0.0], [-9.802, -8.317, 0.0], [-1.96, -2.772, 0.0], [-5.881, -2.772, 0.0], [-3.921, -1.386, 0.0], [-7.841, -1.386, 0.0], [-3.921, -6.931, 0.0], [-7.841, -6.931, 0.0], [-3.921, -5.545, 1.96], [-7.841, -5.545, 1.96], [0.0, 0.0, 1.96], [-3.921, 0.0, 1.96], [-5.881, -9.703, 1.96], [-9.802, -9.703, 1.96], [-1.96, -4.158, 1.96], [-5.881, -4.158, 1.96], [-1.96, -2.772, 3.921], [-5.881, -2.772, 3.921], [-9.802, -8.317, 3.921], [-5.881, -8.317, 3.921], [-3.921, -6.931, 3.921], [-7.841, -6.931, 3.921], [-7.841, -1.386, 3.921], [-3.921, -1.386, 3.921], [0.004, -0.034, 5.898], [-3.934, -0.027, 5.899], [-7.861, -5.522, 5.858], [-3.921, -5.528, 5.878], [-1.973, -4.142, 5.882], [-5.89, -4.153, 5.904], [-9.81, -9.714, 5.886], [-5.878, -9.742, 5.826], [-5.878, -8.246, 7.666], [-7.855, -1.444, 7.862], [-7.849, -6.929, 7.781], [-3.963, -1.417, 7.871], [-9.813, -8.302, 7.834], [-3.92, -6.882, 7.859], [-1.998, -2.798, 7.875], [-5.899, -2.841, 7.931], [-5.95, -9.671, 9.51], [-0.064, 0.054, 9.731], [-9.76, -9.746, 9.751], [-7.794, -5.6, 9.764], [-3.856, -0.085, 9.868], [-1.932, -4.234, 9.824], [-4.009, -5.533, 9.885], [-5.938, -4.014, 10.059], [-6.039, -8.451, 11.546], [-7.935, -7.008, 11.754], [-4.025, -7.071, 11.783], [-0.643, -0.717, 11.87], [-9.84, -8.543, 11.859], [-1.208, -3.125, 11.95], [-5.47, -0.842, 12.337], [-6.532, -10.637, 12.611], [-3.578, -3.164, 12.788], [-6.02, -4.912, 13.128], [-2.042, -5.565, 13.633], [-4.182, -9.108, 14.062], [-8.008, -9.052, 14.591], [-1.282, -1.691, 14.668], [-3.891, -3.282, 15.139], [-6.385, -0.109, 15.382], [-4.11, -0.969, 15.652], [-7.756, -4.414, 15.707], [-3.558, -6.842, 15.904], [-6.113, -2.568, 15.856], [-6.238, -6.902, 16.136], [-5.013, -4.865, 16.34], [-8.855, -6.664, 16.527], [-2.374, -4.564, 16.445], [-10.224, -8.843, 16.765], [-2.465, 0.068, 17.044], [-4.977, -8.943, 16.912], [-4.917, 0.289, 17.45], [-0.901, -2.764, 17.391], [-7.257, -4.905, 18.693], [-3.745, -2.561, 18.385], [-7.604, -0.172, 18.342], [-7.417, -8.59, 18.655], [-3.482, -6.709, 18.658], [-6.219, -2.361, 20.23], [-2.361, -0.164, 19.874], [-10.131, -9.111, 20.128], [-6.191, -6.819, 20.842], [-2.306, -4.594, 20.542], [-1.017, -2.442, 19.918], [-4.936, -0.16, 19.95], [-4.894, -9.097, 20.246], [-8.798, -6.802, 20.706], [-4.852, -4.588, 20.712], [-7.614, -4.287, 22.108], [-3.604, -2.134, 22.045], [-7.589, -0.239, 22.13], [-7.576, -9.347, 22.145], [-3.557, -7.136, 22.117], [-6.312, -2.397, 24.172], [-2.35, -0.206, 24.272], [-10.131, -9.098, 24.095], [-6.244, -6.879, 23.489], [-2.358, -4.64, 23.466], [-1.019, -2.418, 24.214], [-4.968, -0.21, 24.238], [-4.93, -9.07, 24.006], [-8.799, -6.871, 23.53], [-4.934, -4.651, 23.438], [-7.529, -4.952, 25.578], [-3.689, -2.723, 25.51], [-7.629, -0.103, 25.906], [-7.487, -8.863, 25.75], [-3.51, -6.705, 25.561]]}}, {"contact_face": "(10-11)", "contact_strains_percent": [1.2, -7.0], "area_angstrom2": 65.2, "formula": "Cu26Ge38La18Si38", "electron_barrier_eV": 0.65, "hole_barrier_eV": 0.38, "interface_energy_J_per_m2": -0.71, "rough_electron_barriers_at_the_semiconductors_upper_and_lower_faces_from_the_field_in_its_middle_eV": [0.55, 0.76], "depth_of_the_deepest_atom_whose_bonding_differs_from_the_bulks_angstrom": 3.8, "k_mesh": [6, 2, 1], "largest_force_eV_per_angstrom": 0.076, "relaxation_settled": true, "thickest_mixed_layer_angstrom": 5.2, "contact_atoms": 44, "contact_atoms_over_3.6_angstrom_from_the_semiconductors": 14, "structure_from_the_learned_potential": {"lattice_angstrom": [[0.0, 5.545, 0.0], [-11.762, 0.0, 0.0], [4.253, -1.493, 38.341]], "species": ["La", "La", "La", "Cu", "Cu", "Cu", "Cu", "Cu", "Cu", "Si", "La", "Cu", "Si", "Cu", "Si", "La", "La", "Ge", "Ge", "Ge", "La", "Si", "Si", "Ge", "Si", "Ge", "La", "Ge", "Si", "Si", "Ge", "Ge", "Ge", "Si", "Si", "Si", "Si", "Ge", "Ge", "Ge", "Si", "Si", "Si", "Ge", "Ge", "Ge", "Si", "Si", "Si", "Ge", "Ge", "Ge", "Si", "Si", "Si", "Ge", "Ge", "Ge", "Si", "Si", "Si", "Ge", "Ge", "Ge", "Si", "Si", "Si", "Ge", "Ge", "Ge", "Si", "Si", "Si", "Ge", "Ge", "Ge", "Si", "Si", "Ge", "Ge", "Si", "Ge", "La", "Ge", "Ge", "Si", "Ge", "La", "La", "Si", "Si", "La", "Si", "Ge", "Ge", "Si", "Cu", "Cu", "Cu", "La", "Cu", "La", "Cu", "Cu", "La", "Cu", "Cu", "Cu", "Cu", "Cu", "Cu", "La", "La", "La", "Cu", "Cu", "Cu", "Cu", "Cu", "Cu"], "cartesian_positions_angstrom": [[-1.645, 4.386, -18.064], [-9.392, 5.97, -17.258], [-5.403, 2.299, -17.353], [-12.237, 1.894, -16.364], [-8.168, 3.423, -16.573], [-4.338, 5.099, -16.464], [-11.801, 4.466, -15.761], [-10.114, 2.746, -15.415], [-6.73, 4.893, -15.317], [-2.491, 3.203, -15.483], [-2.419, 0.406, -14.377], [-9.16, 4.766, -14.384], [-5.237, 1.06, -14.664], [-4.709, 3.358, -14.486], [-11.016, 0.761, -14.559], [-7.744, 2.028, -13.581], [-11.941, 3.418, -12.965], [-5.54, 5.01, -12.842], [-7.969, 4.704, -12.061], [-10.225, 0.504, -12.213], [-3.914, 2.67, -11.56], [-2.243, 5.562, -11.278], [-4.358, 5.328, -10.158], [-6.199, 1.489, -10.007], [-8.184, 0.159, -9.753], [-1.116, 2.071, -10.196], [-9.712, 2.9, -10.268], [-11.772, -0.178, -10.12], [-5.898, 2.733, -7.938], [-1.932, 2.802, -8.007], [-3.958, 4.164, -8.015], [-7.833, 4.175, -7.826], [-11.724, 4.188, -7.817], [-9.783, 2.782, -7.508], [-0.044, 0.025, -5.88], [-7.79, -0.002, -5.871], [-3.922, -0.033, -5.965], [-1.992, 1.426, -5.967], [-9.792, 1.283, -5.735], [-5.854, 1.409, -5.917], [-9.802, 2.772, -3.921], [-5.881, 2.772, -3.921], [-1.96, 2.772, -3.921], [0.0, 4.158, -3.921], [-7.841, 4.158, -3.921], [-3.921, 4.158, -3.921], [-7.841, 0.0, -1.96], [-3.921, 0.0, -1.96], [0.0, 0.0, -1.96], [-9.802, 1.386, -1.96], [-5.881, 1.386, -1.96], [-1.96, 1.386, -1.96], [-5.881, 2.772, 0.0], [-1.96, 2.772, 0.0], [-9.802, 2.772, 0.0], [-7.841, 4.158, 0.0], [-3.921, 4.158, 0.0], [0.0, 4.158, 0.0], [-3.921, 0.0, 1.96], [0.0, 0.0, 1.96], [-7.841, 0.0, 1.96], [-5.881, 1.386, 1.96], [-1.96, 1.386, 1.96], [-9.802, 1.386, 1.96], [-1.96, 2.772, 3.921], [-9.802, 2.772, 3.921], [-5.881, 2.772, 3.921], [-3.921, 4.158, 3.921], [0.0, 4.158, 3.921], [-7.841, 4.158, 3.921], [-0.005, 0.001, 5.869], [-7.859, 0.05, 5.851], [-3.899, -0.064, 5.966], [-1.951, 1.368, 5.891], [-9.822, 1.4, 5.84], [-5.874, 1.381, 5.914], [-6.013, 2.891, 7.8], [-9.855, 2.808, 7.755], [-3.867, 4.018, 7.936], [-7.949, 4.258, 7.815], [-1.864, 2.691, 7.912], [-11.753, 4.257, 7.88], [-4.444, 1.022, 9.278], [-9.664, 1.596, 9.768], [-7.622, 0.2, 9.791], [-11.379, 5.421, 10.022], [-1.38, 1.567, 10.098], [-6.876, 2.945, 11.008], [-2.392, 4.273, 10.959], [-8.595, 5.071, 12.077], [-2.918, 1.451, 12.164], [-10.966, 2.998, 12.15], [-4.944, 0.048, 12.28], [-4.457, 3.299, 13.219], [-8.427, 1.588, 13.368], [-0.863, 0.512, 13.265], [-10.221, -0.096, 13.771], [-6.002, 1.433, 13.854], [-2.018, 2.792, 13.926], [-7.287, 4.089, 14.839], [-0.498, 4.569, 15.043], [-3.312, 5.657, 15.138], [-4.51, 2.913, 15.613], [-8.329, 1.165, 15.707], [-11.189, 1.931, 15.644], [-9.984, 4.855, 16.275], [-6.028, 1.189, 16.372], [-2.17, 3.115, 16.407], [-1.323, 0.929, 17.641], [-8.998, 2.816, 17.373], [-5.141, 4.583, 17.389], [-3.98, 1.855, 18.552], [-0.121, 3.838, 18.476], [-7.856, 0.034, 18.503], [-2.896, 4.668, 18.438], [-10.684, 0.974, 18.505], [-6.676, 2.84, 18.223], [-2.32, 3.529, 20.593], [-10.168, 5.589, 20.89], [-6.345, 1.803, 20.574]]}, "structure_relaxed_in_r2scan": {"lattice_angstrom": [[0.0, 5.545, 0.0], [-11.762, 0.0, 0.0], [4.237, -1.441, 38.55]], "species": ["La", "La", "La", "Cu", "Cu", "Cu", "Cu", "Cu", "Cu", "Si", "La", "Cu", "Si", "Cu", "Si", "La", "La", "Ge", "Ge", "Ge", "La", "Si", "Si", "Ge", "Si", "Ge", "La", "Ge", "Si", "Si", "Ge", "Ge", "Ge", "Si", "Si", "Si", "Si", "Ge", "Ge", "Ge", "Si", "Si", "Si", "Ge", "Ge", "Ge", "Si", "Si", "Si", "Ge", "Ge", "Ge", "Si", "Si", "Si", "Ge", "Ge", "Ge", "Si", "Si", "Si", "Ge", "Ge", "Ge", "Si", "Si", "Si", "Ge", "Ge", "Ge", "Si", "Si", "Si", "Ge", "Ge", "Ge", "Si", "Si", "Ge", "Ge", "Si", "Ge", "La", "Ge", "Ge", "Si", "Ge", "La", "La", "Si", "Si", "La", "Si", "Ge", "Ge", "Si", "Cu", "Cu", "Cu", "La", "Cu", "La", "Cu", "Cu", "La", "Cu", "Cu", "Cu", "Cu", "Cu", "Cu", "La", "La", "La", "Cu", "Cu", "Cu", "Cu", "Cu", "Cu"], "cartesian_positions_angstrom": [[-1.728, 4.281, -18.166], [-9.459, 5.898, -17.194], [-5.375, 2.32, -17.586], [-12.323, 1.962, -16.316], [-8.209, 3.377, -16.627], [-4.284, 5.09, -16.58], [-11.956, 4.492, -15.731], [-10.165, 2.736, -15.4], [-6.789, 4.784, -15.323], [-2.482, 3.27, -15.504], [-2.534, 0.455, -14.245], [-9.227, 4.771, -14.327], [-5.316, 1.018, -14.973], [-4.679, 3.299, -14.635], [-11.166, 0.752, -14.491], [-7.641, 2.076, -13.646], [-11.92, 3.467, -12.942], [-5.512, 5.038, -13.078], [-7.866, 4.772, -12.109], [-10.188, 0.582, -12.21], [-3.96, 2.71, -11.642], [-2.261, 5.504, -11.178], [-4.333, 5.237, -10.041], [-6.105, 1.451, -9.97], [-8.156, 0.222, -9.744], [-1.103, 2.101, -10.226], [-9.636, 2.999, -10.319], [-11.859, -0.256, -10.089], [-5.893, 2.73, -7.9], [-1.921, 2.794, -7.987], [-3.944, 4.164, -7.915], [-7.841, 4.18, -7.842], [-11.717, 4.175, -7.791], [-9.772, 2.707, -7.601], [-0.028, 0.035, -5.865], [-7.806, -0.009, -5.874], [-3.918, -0.019, -5.914], [-1.98, 1.421, -5.955], [-9.789, 1.305, -5.752], [-5.87, 1.398, -5.896], [-9.802, 2.772, -3.921], [-5.881, 2.772, -3.921], [-1.96, 2.772, -3.921], [0.0, 4.158, -3.921], [-7.841, 4.158, -3.921], [-3.921, 4.158, -3.921], [-7.841, 0.0, -1.96], [-3.921, 0.0, -1.96], [0.0, 0.0, -1.96], [-9.802, 1.386, -1.96], [-5.881, 1.386, -1.96], [-1.96, 1.386, -1.96], [-5.881, 2.772, 0.0], [-1.96, 2.772, 0.0], [-9.802, 2.772, 0.0], [-7.841, 4.158, 0.0], [-3.921, 4.158, 0.0], [0.0, 4.158, 0.0], [-3.921, 0.0, 1.96], [0.0, 0.0, 1.96], [-7.841, 0.0, 1.96], [-5.881, 1.386, 1.96], [-1.96, 1.386, 1.96], [-9.802, 1.386, 1.96], [-1.96, 2.772, 3.921], [-9.802, 2.772, 3.921], [-5.881, 2.772, 3.921], [-3.921, 4.158, 3.921], [0.0, 4.158, 3.921], [-7.841, 4.158, 3.921], [0.018, -0.003, 5.87], [-7.844, 0.032, 5.85], [-3.889, -0.065, 5.939], [-1.94, 1.367, 5.9], [-9.801, 1.396, 5.833], [-5.867, 1.366, 5.894], [-5.998, 2.824, 7.797], [-9.822, 2.759, 7.771], [-3.906, 4.05, 7.926], [-7.918, 4.209, 7.802], [-1.853, 2.741, 7.89], [-11.713, 4.24, 7.88], [-4.367, 1.086, 9.344], [-9.568, 1.486, 9.745], [-7.534, 0.072, 9.797], [-11.323, 5.389, 10.004], [-1.314, 1.555, 10.055], [-6.92, 2.744, 11.05], [-2.389, 4.319, 10.951], [-8.586, 5.02, 12.117], [-2.236, 1.504, 12.555], [-10.951, 2.881, 12.057], [-4.572, 0.659, 12.371], [-4.601, 3.663, 13.004], [-8.469, 1.53, 13.415], [-0.738, -0.231, 13.345], [-10.218, -0.19, 13.916], [-6.02, 1.559, 13.95], [-2.167, 3.374, 13.946], [-7.294, 4.16, 14.9], [-0.554, 4.839, 15.613], [-3.378, 5.866, 15.247], [-4.457, 3.072, 15.395], [-8.51, 1.152, 15.74], [-11.349, 2.088, 15.522], [-9.994, 4.896, 16.478], [-6.147, 1.57, 16.438], [-2.291, 3.222, 16.524], [-1.314, 0.839, 17.607], [-8.947, 2.832, 17.409], [-5.122, 4.503, 17.406], [-4.033, 1.868, 18.645], [-0.172, 3.77, 18.604], [-7.701, 0.136, 18.568], [-2.975, 4.692, 18.627], [-10.668, 0.944, 18.417], [-6.717, 2.944, 18.543], [-2.343, 3.594, 20.801], [-10.108, 5.568, 20.93], [-6.389, 1.824, 20.819]]}}], "notes_on_the_results": {"notes": ["at hole barriers under 0.13 eV the Fermi level is inside r²SCAN's own valence band, whose holes may hold the barrier up", "in all of its cells the two crystals have mixed, so the interface isn't abrupt: the barrier there is that of the mixed layer found, and not of the contact's own crystal and face, and the interface energy includes the heat of that reaction, as far as this thin cell and short search let it go", "the search could add or remove atoms at the chemical potentials given, as if from a reservoir, and the interface energy includes what that gained; had the two crystals been their only source, with pure elements left over, the same cells would give −0.62 J/m², or less if those elements reacted in turn"]}, "run_times": ["structure search with the learned potential PET-MAD, 7 runs (119 to 208 atoms): 610 to 946 s each on 16 vCPUs (AMD EPYC).", "r²SCAN relaxation in our DFT code, 3 runs (119 to 173 atoms): 143 to 352 s each on 16 vCPUs (AMD EPYC).", "r²SCAN single point in our DFT code (119 atoms): 550 s on 16 vCPUs (AMD EPYC).", "r²SCAN single point in our DFT code, 2 runs (120 to 173 atoms): 134 to 716 s each on 16 vCPUs (AMD EPYC, Intel Xeon)."]}